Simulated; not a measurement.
{"formula": "Sr2FeTaO6", "space_group": "P2_1/c", "property": "surface energy and band edges", "of": {"face": "(0 1 0)", "termination": "half a plane of O, with half a plane of O at 0.15 Å and Sr2FeTaO2 at 1.47 Å beneath it as cut"}, "method": {"name": "r²SCAN+U (U = 2.5 eV on Fe) on a slab, with HSE06 for the band edges that are marked so", "program": "dft", "known_error": "Magnets with a gap are untested, and on ten faces of other crystals ionisation energies were on average 0.8 eV too low in r²SCAN and 0.4 eV off in HSE06, and up to 1.7 and 1.1 too low. No slab in those tests had a U."}, "notes": ["The slab was started in the crystal's magnetic order, and no other was tried at the face.", "The band edges are the crystal's own, and leave out the face's states in the gap.", "The moments are sizes, for each element's outermost atoms, however deep those lie. Each is within a sphere whose radius is about 0.4 of its atom's shortest bond, so a change in that bond at the face changes the value by that alone.", "The cut isn't flat, but goes round some atoms.", "The cut breaks 26.9 Sr–O (2.61 to 3.06 Å) and 9.0 Fe–O (2.02 Å) bonds per nm², for the two new faces together.", "With a U, the d or f electrons at a face may have several states, and no other was sought.", "The slab is bare and stoichiometric. A learned potential (PET-OMat) chose its cut and starting positions, from which r²SCAN+U relaxed it, with its middle held. A reconstruction may have been missed.", "The values leave out spin–orbit coupling.", "The remaining notes are on the crystal's structure and ground state.", "In our tests on oxides, the gap in r²SCAN with a U missed measured ones by 0.5 eV on average, and was about as often too wide as too narrow.", "r²SCAN+U can choose the wrong magnetic order, or give one to a crystal that really has none."], "caution": "Some of these results are doubtful; see the notes after them.", "structure": {"cell": {"a": 5.634, "b": 5.613, "c": 9.724, "beta": 125.41}, "sites": [["Sr", "4e", 0.2473, 0.0087, 0.7497], ["Fe", "2a", 0, 0, 0], ["Ta", "2d", 0.5, 0, 0.5], ["O", "4e", 0.2141, 0.2343, 0.4748], ["O", "4e", 0.2408, 0.7386, 0.4746], ["O", "4e", 0.3012, 0.0034, 0.2525]], "relaxed_in": "r²SCAN+U (U = 2.5 eV on Fe)", "starting_structure": "a calculated one from the Materials Project", "slab": {"atoms": 120, "thickness_A": 16.8, "surface_cell": {"a": 9.72, "b": 9.72, "gamma": 109.2}}}, "values": {"surface_energy_J_per_m2": 1.4, "ionisation_energy_eV": 6.73, "electron_affinity_eV": 4.05, "ionisation_energy_hse06_eV": 7.47, "electron_affinity_hse06_eV": 3.82, "gap_at_face_eV": 2.06, "filled_surface_states_above_valence_top_eV": 0.49, "empty_surface_states_below_conduction_bottom_eV": 0.13, "tensile_surface_stress_averaged_over_directions_N_per_m": 0.2, "outer_atoms_move_out_from_slab_middle_A": {"O": -0.14}, "moment_within_spheres_of_topmost_atoms_μB": {"Fe": 3.71}, "their_moment_within_spheres_in_the_crystal_μB": {"Fe": 4.03}}, "ground_state": {"method": "r²SCAN+U", "program": "dft", "energy_above_hull_meV_per_atom": 0, "magnetic_order": "antiferromagnetic"}, "notes_on_the_results": {"notes": ["The surface stress isn't converged with thickness: a thinner slab gives -0.1 N/m.", "Another cut of this face gives 1.41 J/m²."]}, "run_times": {"this_property": ["The learned potential PET-OMat, first guess at the structure, which DFT may not use (40 atoms): 13 s on 4 vCPUs (AMD EPYC).", "The learned potential PET-OMat, screening and relaxations of candidate slabs, 5 runs: from 98 s (at most 96 atoms, 1 face) to 7.8 min (at most 200 atoms, 9 faces) on 16 vCPUs (Intel Xeon), summing to 17 min.", "r²SCAN+U single point, 19 runs (spin-polarised): from 28 s (40 atoms, 32 k-points) to 4.4 min (120 atoms, 8 k-points, cell with vacuum) on 16 vCPUs (AMD EPYC), summing to 40 min.", "r²SCAN+U relaxation in a fixed cell, 10 runs (spin-polarised, cell with vacuum): from 1.8 min (80 atoms, 4 k-points, 7 steps) to 6.9 min (120 atoms, 6 k-points, 9 steps) on 16 vCPUs (AMD EPYC), summing to 37 min.", "r²SCAN+U single point with band energies, 6 runs (spin-polarised): from 16 s (40 atoms, 18 k-points, bands at 1 k-point) to 10 min (120 atoms, 8 k-points, bands at 18 k-points, cell with vacuum) on 16 vCPUs (AMD EPYC), summing to 45 min.", "HSE06 single point with band energies (40 atoms, 18 k-points, bands at 2 k-points, spin-polarised): 98 s on 32 vCPUs (AMD EPYC).", "HSE06 single point, 5 runs (80 atoms, spin-polarised, cell with vacuum): from 51 min (3 k-points) to 1.7 h (4 k-points) on 32 vCPUs (AMD EPYC), summing to 6.5 h.", "Together these used 246 vCPU-hours.", "These runs were for 5 cuts of its faces together."]}}